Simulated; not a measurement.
{"property": "migration barrier, by several methods", "host": "BN", "host_structure": "zinc-blende", "defect": "interstitial Br", "charge": 1, "unpaired_electrons": 0, "definition": "The highest point of the lowest path that was found on which the guest can travel without end in at least one direction, counted from the defect's lowest form (a form is a relaxed local minimum), at a fixed charge and spin. As for diffusion in equilibrium, the path needn't pass through that form, though a guest that starts there has to get out of it first. The guest may take a host atom's site while that atom stays beside it (within 3.3 Å for the lowest form, unless the path has a lower one, and about 4.7 Å on the way, or 0.3 Å more in the larger cell). It leaves out the energy to form the defect, and any trapping at others. That path is r²SCAN's, for travel in all three dimensions. A rough first look in r²SCAN tried the charges +1 and −1. This one was taken as the lowest of those over part of the gap. It needn't be the stable one at a given Fermi level.", "in_every_method": "The structures are r²SCAN's, in fixed supercells on the host's r²SCAN lattice, and the other methods' values are at those. A method shares the doubts of those that it builds on. There is no zero-point, thermal or spin–orbit term, and the two functionals have no added dispersion term. The values are for supercells with no spin polarisation, and a state with opposite moments on two parts of the defect can be lower. A charged cell has a uniform background, and no correction, which would nearly cancel in a barrier.", "check_against_measurements": "Only the two functionals were set against measurements of anything like this defect. The search can miss a lower form or path, which no later method would mend, and a measured barrier can include trapping or be along a harder direction.", "methods": [{"method": "r²SCAN", "program": "dft", "how": "Plane-wave PAW DFT, on the host's r²SCAN lattice, with the supercell fixed and all atoms free. Forms were relaxed from many starts and joined by climbing-image elastic bands, in r²SCAN at 420 eV, in 128 sites with one mean-value k-point. The search then went on from its low forms and hops in 432 sites with the Γ point. In all it took 148 relaxations and 102 bands in r²SCAN. r²SCAN's barrier is from single points on the deciding structures, at 520 eV with one mean-value k-point. Those runs were made earlier, and aren't among the times below.", "known_error": "It missed 10 loosely measured barriers of interstitials, most in nitrides, by 0.43 eV on average (at worst 1.15 too low).", "barrier_eV": 5.71}, {"method": "HSE06", "program": "dft", "how": "r²SCAN's value, plus the change from r²SCAN to HSE06 in self-consistent single points, in 128 sites at 520 eV with one mean-value k-point.", "known_error": "With its own structures it did about as well as r²SCAN on those.", "barrier_eV": 5.77}, {"method": "RPA+ on r²SCAN's orbitals", "program": "dft", "how": "r²SCAN's value, plus the change from r²SCAN to exact exchange with random-phase correlation and a local short-range correction, evaluated once on r²SCAN's orbitals. That is for the whole cell of 128 sites at 500 eV, without the cores' correlation, at the one k-point (½, ½, 0).", "known_error": "It wasn't checked on this sort of defect, and was no nearer than r²SCAN to other guests' measured barriers. Another k-point moved its change by up to 0.24 eV in a test with a small gap, and by 0.03 or less in four others.", "barrier_eV": 5.57, "each_run_with_its_scf": ["30.4 minutes on 32 vCPUs, with 21 GiB", "16.7 minutes on 32 vCPUs, with 21 GiB"]}, {"method": "RPA+ on HSE06's orbitals", "program": "dft", "how": "HSE06's value, plus the change from HSE06 to exact exchange with random-phase correlation and a local short-range correction, evaluated once on HSE06's orbitals. That is for the whole cell of 128 sites at 500 eV, without the cores' correlation, at the one k-point (½, ½, 0).", "known_error": "It wasn't checked on this sort of defect, and was no nearer than r²SCAN to other guests' measured barriers. Other k-points moved its change by up to 0.05 eV in five hops in Si and Ge.", "barrier_eV": 5.63, "each_run_with_its_scf": ["29.5 minutes on 32 vCPUs, with 27 GiB", "28.0 minutes on 32 vCPUs, with 27 GiB"]}, {"method": "CCSD(T) embedded in RPA+", "program": "dft", "how": "The value in RPA+ on HSE06's orbitals, plus the change when coupled cluster with singles, doubles and perturbative triples replaces it for 46 electrons on and around 1 Br, 5 N and 6 B, in the same cell and at the same k-point. It keeps about 8 to 11 virtual natural orbitals for each occupied one, with an MP2 correction for more. The rest of the crystal stays in RPA+.", "known_error": "It wasn't checked on this sort of defect, and was no nearer than r²SCAN to other guests' measured barriers. A larger region or more virtual orbitals moved it by up to 0.03 eV in five simple closed-shell hops.", "barrier_eV": 5.66, "each_run_with_its_scf_and_rpa": ["63.1 minutes on 32 vCPUs, with 27 GiB", "26.9 minutes on 32 vCPUs, with 27 GiB"]}], "warnings_in_those_runs": {"correlation_precision": "With these settings, the correlated method runs partly below double precision."}, "structures": {"about": "r²SCAN's places in the smaller cell, in Å, of the atoms near the change, at the minimum and then at the saddle, where like atoms are paired by nearness. The saddle needn't lie beside the minimum, so the arrows needn't show a single hop, and an atom's periodic image may be nearer to the guest than the place that is shown. A star marks CCSD(T)'s region.", "unit_cell_ang": [[3.61, 0.0, 0.0], [0.0, 3.61, 0.0], [0.0, 0.0, 3.61]], "supercell_ang": [[0.0, 7.219, 7.219], [7.219, 0.0, 7.219], [7.219, 7.219, 0.0]], "atoms": ["Br* 0.00 0.00 0.00 → -0.03 -0.80 -0.68", "N* -0.64 1.56 1.55 → -0.18 0.59 0.17", "N* 0.64 1.76 1.77 → 0.00 1.82 1.80", "B* 1.40 0.97 0.96 → 0.94 1.00 0.90", "B* -1.12 2.62 0.74 → -0.93 2.67 0.84", "B* -1.12 0.75 2.62 → -0.90 0.82 2.61", "B* -1.12 1.00 -1.19 → -0.99 1.09 -0.96", "B* 1.04 -1.15 -1.15 → 1.54 -1.19 -1.19", "B* -1.12 -1.19 0.99 → -1.11 -1.20 0.97", "N* 0.00 -1.94 -1.94 → -0.07 -2.15 -2.09", "N* -1.97 1.74 -0.20 → -1.92 1.83 -0.09", "N* -1.97 -0.20 1.74 → -1.84 -0.12 1.71", "N -1.84 -1.93 -0.10 → -1.93 -1.99 -0.08", "N -1.84 -0.10 -1.94 → -1.89 -0.07 -1.92", "N -1.88 3.55 1.69 → -1.82 3.54 1.71", "B 1.09 2.68 2.68 → 0.90 2.64 2.63", "N 1.96 1.74 -0.16 → 1.85 1.74 -0.11", "N -1.88 1.70 3.54 → -1.82 1.70 3.49", "B -0.90 -2.83 -1.02 → -0.95 -2.94 -1.05", "B -0.90 -1.01 -2.84 → -0.95 -1.03 -2.87", "N -0.02 1.74 -1.94 → 0.00 1.74 -1.93", "N 1.83 -1.93 -0.11 → 1.99 -2.01 -0.11", "B -2.81 0.78 0.77 → -2.74 0.82 0.79", "N 1.82 -0.11 -1.93 → 1.98 -0.09 -2.00", "N 1.96 -0.16 1.73 → 1.78 -0.10 1.67", "N -0.02 3.47 -0.08 → 0.00 3.52 -0.10", "B -2.75 2.61 2.61 → -2.72 2.61 2.60", "N -0.02 -0.08 3.46 → -0.01 -0.10 3.49", "N -0.02 -1.94 1.73 → -0.02 -1.94 1.71", "B 0.90 2.62 -0.99 → 0.91 2.63 -1.01", "B 0.89 -2.83 0.79 → 0.91 -2.85 0.79", "B -2.74 -1.01 -1.01 → -2.77 -1.00 -1.01", "N 0.01 3.48 3.48 → 0.00 3.49 3.49", "B 0.89 0.80 -2.83 → 0.90 0.79 -2.82", "B 0.90 -0.99 2.61 → 0.89 -0.99 2.59", "N -0.01 -3.71 -0.11 → 0.00 -3.73 -0.12", "B -0.91 4.39 2.58 → -0.91 4.41 2.60", "N -3.65 1.70 1.69 → -3.63 1.70 1.70", "B -0.90 2.58 4.38 → -0.91 2.59 4.39", "B 2.77 -1.03 0.80 → 2.76 -1.00 0.81", "B 2.77 0.80 -1.04 → 2.77 0.83 -1.00", "N -0.01 -0.11 -3.72 → 0.00 -0.12 -3.70", "B 0.90 -2.84 -2.84 → 0.92 -2.89 -2.87", "N 1.90 3.58 1.71 → 1.81 3.51 1.70", "N 1.91 1.72 3.58 → 1.81 1.70 3.50"]}, "run_times": ["r²SCAN single point, in the DFT code, 2 runs (129 atoms): 6 to 8 s each on 16 vCPUs (AMD EPYC).", "HSE06 single point, in the DFT code, 2 runs (129 atoms): 28 to 32 s each on 16 vCPUs (AMD EPYC).", "RPA+ single point on r²SCAN's orbitals, in the DFT code, 2 runs (129 atoms): 1,006 to 1,823 s each on 32 vCPUs (Intel Xeon).", "RPA+ single point on HSE06's orbitals, in the DFT code, 2 runs (129 atoms): 1,682 to 1,772 s each on 32 vCPUs (Intel Xeon).", "CCSD(T) within RPA+ single point on HSE06's orbitals, in the DFT code, 2 runs (129 atoms): 1,612 to 3,790 s each on 32 vCPUs (AMD EPYC, Intel Xeon)."]}